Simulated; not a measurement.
{"formula": "LiHSeO3", "space_group": "P2_12_12_1", "property": "electronic permittivity and Born charges", "method": {"name": "HSE06 perturbation theory, with the ions held, on the structure from r²SCAN", "program": "dft", "known_error": "In our tests of HSE06 on 19 crystals without moments, the electronic permittivity was typically 2% from the measured one, and at worst 35% too low, but no tested crystal was molecular or hydrogen-bonded."}, "notes": ["The indices and the reflectance, at normal incidence, hold well below the gap and above the vibrations, and the polarisability is by Clausius and Mossotti's relation. A single permittivity is a mean over directions, and the single index and the reflectance follow from the mean electronic permittivity. The principal indices are listed lowest first, and the birefringence is their spread.", "Tensors have x along a and y in the plane of a and b, and a Born tensor is that of the atom at its site's listed position, with a row for each direction of the field. An element's sites are numbered in the structure's order.", "The structure's stability wasn't tested in HSE06.", "The remaining notes are on the crystal's structure and ground state.", "The gap in r²SCAN is typically 20 to 30% too narrow, by our tests."], "values": {"electronic_permittivity": 2.58, "refractive_index": 1.61, "principal_refractive_indices": [1.556, 1.625, 1.638], "birefringence": 0.082, "reflectance_below_the_gap": 0.054, "electronic_polarisability_Å3_per_formula_unit": 6.09, "electronic_permittivity_tensor": [[2.42, 0, 0], [0, 2.68, 0], [0, 0, 2.64]], "born_charges_e": [{"site": "Li", "mean": 1.12, "tensor": [[1.03, 0.13, -0.01], [-0.05, 1.09, 0.15], [-0.04, -0.14, 1.23]]}, {"site": "H", "mean": 0.75, "tensor": [[1.16, 0.41, 0.36], [0.58, 0.57, 0.26], [0.55, 0.28, 0.53]]}, {"site": "Se", "mean": 2.38, "tensor": [[1.72, 0.3, 0.01], [0.32, 2.7, 0.02], [0.38, -0.03, 2.72]]}, {"site": "O1", "mean": -1.36, "tensor": [[-1.33, -0.14, 0.28], [-0.5, -1.14, 0.32], [0.86, 0.19, -1.61]]}, {"site": "O2", "mean": -1.43, "tensor": [[-1.17, -0.41, -0.08], [0.1, -2.2, -0.03], [-0.33, -0.04, -0.91]]}, {"site": "O3", "mean": -1.46, "tensor": [[-1.41, 0.08, 0.36], [0.03, -1.02, 0.22], [0.68, 0.06, -1.96]]}]}, "structure": {"cell": {"a": 5.058, "b": 5.223, "c": 11.191}, "sites": [["Li", "4a", 0.0067, 0.0666, 0.1671], ["H", "4a", 0.0174, 0.0626, 0.5803], ["Se", "4a", 0.1182, 0.4845, 0.6027], ["O", "4a", 0.1424, 0.4135, 0.1929], ["O", "4a", 0.1808, 0.1437, 0.6155], ["O", "4a", 0.2366, 0.5422, 0.4658]], "relaxed_in": "r²SCAN", "starting_structure": "a calculated one from the Materials Project"}, "ground_state": {"method": "r²SCAN", "program": "dft", "energy_above_hull_meV_per_atom": 0, "magnetic_order": "none"}, "run_times": {"this_property": ["HSE06 single point (24 atoms, 8 k-points): 19 s on 16 vCPUs (AMD EPYC).", "HSE06 DFPT permittivity and Born charges with their ground state (24 atoms, 8 k-points, further k-points of its own for the field's response): 49 s on 16 vCPUs (AMD EPYC).", "Together these used 18 vCPU-minutes."]}}